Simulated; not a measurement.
{"formula": "SmLuS3", "space_group": "Cmcm", "property": "band gap", "method": {"name": "HSE06, without phonons or spin–orbit coupling", "program": "our DFT code", "known_error": "In our tests on six semiconductors with 4f electrons in the core, HSE06's gap was narrower than the measured one, mostly an edge of absorption, by 0.35 eV on average and by up to 0.6."}, "notes": ["HSE06's band edges were sought on its k-mesh, at points where the ground state's bands lie at or near their edges, and where its own levels pointed to a narrower gap. So a place that symmetry doesn't fix is usually taken from those bands, and is only rough.", "Real 4f levels can lie within the gap, and absorb light below it.", "Coordinates of k are in the reciprocal axes of the conventional cell.", "The remaining notes are on the crystal's structure and ground state.", "Sm is calculated as trivalent, with its 4f electrons held in the core, so their moment and levels are left out. Its PAW file is pslibrary's, regenerated with an added f projector that was set by agreement with VASP.", "Sm's empty 4f level may really lie below the conduction band, and narrow the gap."], "caution": "The crystal's structure or ground state is in some doubt; see the notes after the results.", "structure": {"cell": {"a": 3.828, "b": 12.49, "c": 9.435}, "sites": [["Sm", "4c", 0, 0.2524, 0.25], ["Lu", "4a", 0, 0, 0], ["S", "4c", 0, 0.911, 0.25], ["S", "8f", 0, 0.3575, 0.5649]], "relaxed_in": "r²SCAN", "starting_structure": "a guess, made by putting other elements into another crystal's structure, and relaxing or resizing it with learned potentials"}, "values": {"band_gap_eV": 1.51, "gap_type": "indirect", "valence_top_at": "Γ", "conduction_bottom_at": "zone-boundary point k = (0, 1, 0)", "least_direct_gap_eV": 1.96, "least_direct_gap_at": "near k = (0, 0.76, 0)"}, "ground_state": {"method": "r²SCAN", "program": "our DFT code", "energy_above_hull_meV_per_atom": 0, "band_gap_eV": 1.02, "magnetic_order_without_4f_moments": "none"}, "notes_on_the_results": {"notes": ["The remaining notes are on the crystal's structure and ground state.", "Learned potentials relaxed some other structures of this formula and put them higher, and DFT didn't calculate them, so one may still be lower."]}, "run_times": {"this_property": ["Our DFT code, HSE06 single point with band energies (10 atoms, 96 k-points, bands at 1 k-point): 2.8 min on 16 vCPUs (Intel Xeon)."]}}